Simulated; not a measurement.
{"formula": "Sc8RuGa2", "space_group": "C2/m", "property": "magnetic ground state among collinear orders", "method": {"name": "r²SCAN", "program": "dft", "known_error": "On metals with no moment on V to Ni or in an f shell in our tests, it told rightly whether a magnet has a net moment or is an antiferromagnet in 4 of 7, gave moments to 7 of 18 that have no magnetic order, and made weak magnets' moments several times too large. Its competing phases and elements may have used any of our builds. Put on one zero, their energies agreed within 0.13 meV per atom in nine of ten, but about one magnetic run in fifty ended in another state."}, "notes": ["The moments are spins alone, and a site's is that within a sphere whose radius is about 0.4 of its atom's shortest bond.", "A label such as Sc1 counts that element's sites, in the structure's order.", "The polarisation is averaged over about 0.1 eV."], "caution": "Some of these results are doubtful; see the notes after them.", "values": {"magnetic_order": "ferromagnetic", "kind_of_order_is_decided_in_this_method": false, "net_moment_μB_per_formula_unit": 2.96, "magnetisation_T": 0.15, "site_moments_μB": {"Sc1": 0.19, "Sc2": 0.16, "Sc3": 0.37, "Sc4": 0.14, "Ru": -0.04, "Ga": -0.07}, "spin_polarisation_at_fermi_level_percent": 43, "list_of_orders": [{"order": "parallel spins", "energy_meV_per_magnetic_atom": 0}, {"order": "spins opposed in none of the Sc3–Sc3 pairs at 3.69 Å, none at 5.14 Å and all of the Sc2–Sc2 pairs at 5.29 Å (0.3 μB on only 2/3 of the Sc)", "energy_meV_per_magnetic_atom": 4.2}, {"order": "spins opposed in none of the Sc1–Sc1 pairs at 3.60 Å, none of the Sc3–Sc3 pairs at 3.69 Å and all at 5.14 Å (0.3 μB on only 2/3 of the Sc)", "energy_meV_per_magnetic_atom": 8.6}]}, "structure": {"cell": {"a": 16.017, "b": 4.866, "c": 6.464, "beta": 113.22}, "sites": [["Sc", "4i", 0.0975, 0, 0.4267], ["Sc", "4i", 0.1545, 0, 0.9426], ["Sc", "4i", 0.3054, 0, 0.7277], ["Sc", "4i", 0.4849, 0, 0.2206], ["Ru", "2a", 0, 0, 0], ["Ga", "4i", 0.3238, 0, 0.3138]], "relaxed_in": "r²SCAN", "starting_structure": "a calculated one from the Alexandria database"}, "ground_state": {"method": "r²SCAN", "program": "dft", "energy_above_hull_meV_per_atom": 36}, "notes_on_the_results": {"notes": ["By their coarse meshes of k-points, the list's energies can be several meV off.", "The magnetic order is undecided, since the lowest states are too close to rank with confidence. One of them has opposed spins and no net moment, and the values are for another. DFT often gives a metal weak moments that the real one lacks, so this one's may not be real.", "This is the lowest state found from 33 collinear starts. The list's distances and energies, per magnetic atom, are from rougher runs with fewer k-points, on the structure relaxed from parallel spins. With the two compared states relaxed and with the full k-points, the best other state (spins opposed in all of the Sc1–Sc1 pairs at 3.60 Å, none of Sc3–Sc3 at 3.69 Å and none at 5.14 Å) lies 0.3 meV per magnetic atom higher. The list leaves out further states, from +18.5 up. The atoms that count as magnetic here are half of the Sc."]}}